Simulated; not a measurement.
{"formula": "Zr2Ru3Sb2", "space_group": "R3m", "property": "band gap under pressure", "method": {"name": "r²SCAN, from cells of slightly less and more volume with the shape and atoms relaxed, at 0 K", "program": "dft", "known_error": "In our tests of r²SCAN on nine mostly stiff crystals without moments, the gap's dE/d ln V was on average 1.0 eV from the measured one and its dE/dP 7 meV per GPa, though a soft crystal's error per GPa can be many times that."}, "notes": ["The slopes leave out spin–orbit coupling, which can change them."], "caution": "The crystal's structure or ground state is in some doubt; see the notes after the results.", "values": {"gap_slope_with_pressure_meV_per_GPa": 7.1, "gap_slope_with_log_volume_eV": -1.28, "least_direct_gap_slope_with_log_volume_eV": -1.19, "hydrostatic_bulk_modulus_GPa": 180}, "structure": {"cell": {"a": 4.504, "c": 21.958}, "sites": [["Zr", "3a", 0, 0, 0], ["Zr", "3a", 0, 0, 0.4922], ["Ru", "3a", 0, 0, 0.1245], ["Ru", "3a", 0, 0, 0.6185], ["Ru", "3a", 0, 0, 0.8729], ["Sb", "3a", 0, 0, 0.2511], ["Sb", "3a", 0, 0, 0.7433]], "relaxed_in": "r²SCAN", "starting_structure": "a calculated one from the Open Quantum Materials Database"}, "ground_state": {"method": "r²SCAN", "program": "dft", "energy_above_hull_meV_per_atom": 0, "band_gap_eV": 0.78, "band_gap_with_spin_orbit_eV": 0.73, "magnetic_order": "none"}, "notes_on_the_results": {"notes": ["With 2% less and more volume (steps of 0.02 in ln V), and the shape and atoms relaxed, the pressure changes by +3.78 and −3.44 GPa, which is a bulk modulus of 180 GPa. Each 1% of volume changes a by 0.32% and c by 0.36%.", "The r²SCAN gap changes by +25 meV when squeezed and by −26 meV when stretched, so dE/d ln V is −1.28 eV and dE/dP is 7.1 meV per GPa.", "The least direct gap changes by +23 meV when squeezed and by −25 meV when stretched, so its dE/d ln V is −1.19 eV and its dE/dP is 6.6 meV per GPa.", "The remaining notes are on the crystal's structure and ground state.", "Without spin–orbit coupling, a narrow gap in r²SCAN of a compound of Sb, Te, Hg or Tl can be too wide as well as too narrow."]}, "run_times": {"this_property": ["r²SCAN relaxation in a fixed cell, 5 runs (7 atoms, 320 k-points): from 27 s (3 steps) to 41 s (4 steps) on 4 vCPUs (AMD EPYC), summing to 2.9 min.", "r²SCAN single point with band energies, 3 runs (7 atoms, 196 k-points, bands at 41 k-points): 12 to 15 s each on 4 vCPUs (AMD EPYC), summing to 41 s.", "Together these used 14 vCPU-minutes."]}}